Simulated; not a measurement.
{"formula": "Ti4VZn", "space_group": "C2/m", "property": "magnetic ordering temperature, exchange couplings and magnons", "method": {"name": "r²SCAN linear response, with a classical Monte Carlo", "program": "The DFT code and UppASD 6.0.2"}, "notes": ["The spins are turned slightly, with all the electrons free to relax, and the energy is mapped on E = −Σ J e·e over pairs of unit vectors, so a positive J favours parallel spins.", "The response is on a k-mesh of 490 points, with 132 empty bands and a smearing of 0.1 eV.", "The model leaves out anisotropy, which can hold a collinear order against a small gain.", "The Curie–Weiss temperature is much rougher than an ordering temperature, and can have the wrong sign where couplings compete.", "A coupling's neighbours are the number of such pairs that an atom of its first site has, on average.", "An element's sites are numbered as they come in the structure.", "The remaining notes are on the crystal's structure and ground state.", "r²SCAN can give a metal moments that are too large, or that the real one lacks, and can choose the wrong order."], "caution": "Some of these results are doubtful; see the notes after them.", "structure": {"cell": {"a": 10.763, "b": 3.116, "c": 6.099, "beta": 106.6}, "sites": [["Ti", "4i", 0.3343, 0, 0.1654], ["Ti", "4i", 0.338, 0, 0.6726], ["V", "2a", 0, 0, 0], ["Zn", "2c", 0, 0, 0.5]], "relaxed_in": "r²SCAN", "starting_structure": "a calculated one from the Alexandria database"}, "values": {"neel_temperature_K": null, "mean_field_temperature_K": 544, "curie_weiss_temperature_K": -544, "model_keeps_the_order": false, "magnon_bandwidth_meV": null, "mean_spins_with_what_they_induce_μB": {"V": 3.45}, "chief_couplings": [{"pair": "V–V", "distance_Å": 3.12, "neighbours": 2, "spins": "opposed", "J_meV": -76.1}, {"pair": "V–V", "distance_Å": 5.6, "neighbours": 2, "spins": "opposed", "J_meV": 2.5}, {"pair": "V–V", "distance_Å": 5.6, "neighbours": 2, "spins": "parallel", "J_meV": 1.2}, {"pair": "V–V", "distance_Å": 6.1, "neighbours": 2, "spins": "parallel", "J_meV": -2.4}, {"pair": "V–V", "distance_Å": 6.23, "neighbours": 2, "spins": "parallel", "J_meV": -6.5}, {"pair": "V–V", "distance_Å": 8.72, "neighbours": 4, "spins": "parallel", "J_meV": 2.4}]}, "ground_state": {"method": "r²SCAN", "program": "dft", "energy_above_hull_meV_per_atom": 17, "magnetic_order": "antiferromagnetic"}, "notes_on_the_results": {"notes": ["In this calculation it is a metal. The moments on Ti1 (0.23 μB) and Ti2 (0.19 μB) count as induced, and not as spins.", "All of one atom's couplings add up to: V +139 meV. In such a sum each counts as positive where it favours this order. The model fades them out between 7 and 14 Å, and each sum is of the faded ones, though the chief couplings are given whole. In the model, parallel spins lie 140 meV per spin above this order, with the structure held.", "Cooled in UppASD, the model ends in a spiral or canted state, 0.44 meV per spin below this order. That gain is 0.6% of the cooled state's energy. In that state the V–V pairs at 5.60 Å that are opposed in this order have a mean cosine of 0.00, and the V–V pairs at 9.35 Å that are parallel in this order have a mean cosine of 0.00.", "In a classical Monte Carlo (UppASD) the cooled state orders at 61 K, against 544 K in mean field. Since that state isn't the collinear order that was calculated, only the mean-field figure, which is nearly the same for both, is given as a value. Its couplings of over a twentieth of the strongest join the spins only into chains. The Monte Carlo's figure then rests on what little holds the order together, and on the shape of the sample that was simulated, so it isn't given as a value. Whether and where the real crystal orders would also depend on quantum fluctuations and on the anisotropy, which is left out."]}, "run_times": {"this_property": ["r²SCAN single point (12 atoms, 80 k-points, spin-polarised, light settings): 13 s on 16 vCPUs (Intel Xeon).", "r²SCAN single point with exchange couplings (12 atoms, 490 k-points, spin-polarised): 2.3 h on 16 vCPUs (Intel Xeon).", "UppASD, classical Heisenberg Monte Carlo temperature scan with the model's ground state (2 spins and 112 couplings per cell, supercells of some thousands of spins): 38 s on 16 vCPUs (AMD EPYC).", "Together these used 38 vCPU-hours."]}}